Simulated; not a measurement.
{"material": "amorphous SiO₂/largely crystalline HfO₂ with an oxide layer of 75% Th and 25% B", "family": "dipole layers between amorphous silica and largely crystalline hafnia", "design": {"dopant": "B", "codopant": "Th", "share": 75}, "added_cations_1e14_per_cm2": {"B": 1.81, "Th": 5.44}, "method": "Learned potentials made this structure. NEP89 quenched the two films, and PET-MAD relaxed them, and then, with every mass set to 25 u, melted the middle of the stack at 5000 K, held it at 3200 K for 4.5 ps, cooled it to 1400 K in 9 ps and then to 100 K, and relaxed it. r²SCAN at 500 eV (PAW, Γ point, dipole correction) then relaxed it for up to 12 steps, towards 0.12 eV/Å. Atoms tagged 0 stayed where the potentials put them, and those tagged 2 moved as one body. The undoped stacks' and crystalline oxides' values were calculated beforehand in the DFT code, with the same PAW files. A threshold shift is the vacuum step of a blank, which is the same stack with a layer of HfO₂, less this stack's.", "check_against_measurements": "This method missed its check: for six elements, differences between mean shifts were 0.32 V off, where 0.25 was allowed and predicting no change gives 0.44. That supports a large change's direction, and not its size. The other quantities are unchecked. No measured shift was compared for B. No measured shift was compared for Th.", "limits": "There is no silicon channel, gate metal or fixed charge, and the layer was put at the interface by hand. The potentials have no explicit long-range electrostatics. PET-MAD's energies favour large dipoles more than r²SCAN's do, so it probably exaggerates differences between layers. The slab's free faces can set its gap. The melt's height is fixed by an assumed volume for each oxide, which the added thickness mostly repeats.", "note": "This is one small glass. Its step scatters from glass to glass by 0.6 to 1.2 V, depending on the layer, so only the mean of many is a prediction. A state's shares are as the DFT code divides it among the atoms, and another division would give other shares.", "zero_of_the_shifts": "The blank only adds HfO₂ to HfO₂, which should shift nothing, yet its vacuum step lies 0.26 ± 0.05 V from that of the stack with no layer, for an unknown cause. So the zero of these shifts is unsure by about that much, and those from the blank were mostly more negative than the measured ones.", "threshold_shift_of_all_cells_V": {"mean": -0.376, "standard_error": 0.064, "cells": 128, "mean_from_the_stack_with_no_layer": -0.111}, "r2SCAN": {"vacuum_step_hafnia_less_silica_eV": -1.403, "slab_gap_eV": 4.264, "highest_filled_state_shares": {"Si": 0.01, "O": 0.93, "Hf": 0.01, "B": 0.01, "Th": 0.03}, "lowest_empty_state_shares": {"Si": 0.0, "O": 0.4, "Hf": 0.6, "B": 0.0, "Th": 0.01}, "threshold_shift_V": -0.077, "largest_force_left_eV_per_angstrom": 0.07, "dopants": {"B": {"effective_coordination_number": 2.99, "oxygen_bond_angstrom": 1.375, "share_of_its_oxygens_on_Si": 0.5, "share_of_its_oxygens_on_Hf": 0.17}, "Th": {"effective_coordination_number": 5.51, "oxygen_bond_angstrom": 2.321, "share_of_its_oxygens_on_Si": 0.52, "share_of_its_oxygens_on_Hf": 0.36}}, "Si_O_Si_bridges": 39, "oxygens_on_one_Si": 18, "O_O_bonds": 0}, "structure_from_the_learned_potentials": {"cell_angstrom": [10.5, 10.5, 30.0], "elements": "Si O Si O O O O O O Si O O Si O O O Si O O O Si O O O Si O O O O O Si O Si Si Si Si Si Si O O O O O Si Si O O O Si O O Si O Si Si O O Si O Si O O O O Si O O O O O Si O O Hf O O O O O O O O Hf Hf O Hf O O Hf O O O O O O O O O Hf Hf Hf Hf Hf Hf Hf O Hf O O O O O Hf Hf Hf Hf O O O Hf O O O Hf O O O Hf O O O O O Hf Hf O O O O Hf O Hf O O O O B O O O O Th Th O Th O Th Th O O O O O B Th O O", "tags": "00101001100001000111111100000101000011100011011011010110011001000110111021122122111211212121211222121211122111121121221122221122221212211212122111111111111111111111111", "positions_angstrom": [[4.132, 8.754, 6.165], [2.688, 8.373, 5.463], [1.413, 9.676, 13.287], [7.721, 10.191, 6.526], [8.996, 8.547, 12.178], [3.812, 10.216, 6.772], [1.936, 1.716, 6.283], [4.522, 2.31, 10.539], [6.835, 6.976, 12.513], [5.612, 3.394, 6.877], [0.353, 2.418, 8.373], [10.269, 0.332, 6.879], [8.254, 7.881, 8.7], [9.599, 3.292, 10.432], [8.756, 3.938, 8.135], [3.432, 5.638, 8.583], [9.342, 2.672, 8.966], [1.744, 9.06, 11.821], [3.077, 4.438, 11.806], [8.606, 0.443, 11.822], [3.276, 8.979, 11.266], [7.096, 2.398, 10.638], [5.354, 5.886, 17.164], [1.494, 6.127, 10.238], [0.407, 1.832, 6.835], [3.043, 1.366, 8.552], [9.001, 9.326, 8.683], [4.945, 4.82, 6.453], [0.233, 7.231, 5.784], [2.446, 6.614, 12.7], [9.237, 6.753, 6.223], [3.474, 7.8, 10.147], [8.638, 3.799, 6.508], [2.546, 6.866, 9.208], [3.883, 5.871, 7.028], [1.753, 7.31, 6.31], [1.836, 5.512, 11.727], [2.607, 8.68, 15.95], [3.734, 10.362, 10.587], [9.83, 2.774, 6.007], [2.514, 5.866, 6.133], [5.71, 3.415, 8.481], [5.987, 1.008, 15.653], [2.047, 3.513, 16.402], [7.04, 8.724, 6.307], [6.692, 1.561, 13.147], [1.545, 8.816, 14.668], [8.46, 1.379, 8.488], [5.759, 3.276, 10.131], [2.031, 1.799, 11.069], [4.424, 7.41, 7.053], [8.186, 7.183, 11.714], [5.634, 8.903, 5.502], [7.787, 1.862, 12.014], [9.528, 4.23, 11.755], [9.16, 6.843, 7.846], [8.917, 5.226, 5.795], [3.264, 1.366, 10.148], [7.88, 7.38, 10.143], [3.354, 1.25, 6.984], [6.888, 8.104, 7.828], [8.408, 9.059, 15.524], [7.098, 3.296, 6.211], [4.581, 2.198, 6.472], [8.854, 0.055, 7.638], [4.33, 8.65, 12.447], [3.719, 9.876, 15.88], [1.863, 7.658, 7.93], [8.655, 3.166, 12.692], [5.729, 4.659, 10.949], [4.252, 5.85, 15.968], [8.114, 7.74, 5.56], [9.163, 1.508, 24.483], [9.36, 10.106, 20.392], [0.094, 1.578, 17.521], [6.354, 1.506, 24.533], [9.164, 5.01, 24.48], [8.689, 9.694, 18.45], [1.424, 3.257, 22.721], [3.92, 8.506, 24.484], [5.837, 10.259, 18.845], [10.444, 5.095, 20.698], [1.433, 8.365, 19.237], [10.458, 10.255, 24.11], [8.466, 1.462, 20.778], [4.107, 3.265, 20.479], [3.914, 1.513, 24.479], [7.948, 4.974, 20.889], [7.792, 1.508, 23.01], [3.218, 4.591, 16.172], [3.956, 6.756, 22.524], [10.351, 10.198, 13.248], [9.17, 8.509, 24.483], [8.509, 3.723, 18.475], [3.181, 0.007, 18.789], [3.912, 5.01, 24.484], [6.353, 5.006, 24.534], [3.949, 3.264, 22.524], [6.631, 4.892, 18.316], [5.208, 6.757, 24.11], [6.936, 8.574, 18.753], [2.543, 5.008, 23.008], [9.172, 3.365, 20.43], [9.565, 3.291, 16.754], [4.092, 6.698, 20.41], [6.674, 3.257, 22.72], [10.461, 6.757, 24.105], [2.891, 3.416, 18.969], [5.265, 4.969, 19.856], [5.186, 1.724, 20.008], [0.507, 2.919, 19.804], [9.2, 3.256, 22.526], [1.395, 4.986, 19.322], [1.691, 1.58, 18.903], [7.791, 5.008, 23.009], [4.349, 10.276, 20.358], [9.203, 10.256, 22.526], [1.105, 5.008, 24.531], [6.258, 8.928, 14.517], [9.22, 6.692, 20.327], [1.104, 1.506, 24.537], [6.361, 8.509, 24.535], [6.678, 10.256, 22.718], [5.204, 3.258, 24.108], [7.972, 8.559, 20.764], [5.309, 8.221, 20.074], [6.679, 6.758, 22.723], [5.211, 10.256, 24.108], [1.428, 10.258, 22.721], [3.954, 10.254, 22.527], [8.669, 1.756, 15.804], [9.204, 6.759, 22.523], [2.783, 1.503, 20.884], [2.547, 8.508, 23.01], [2.54, 1.508, 23.01], [2.844, 8.545, 20.803], [1.508, 8.869, 17.182], [1.43, 6.759, 22.716], [10.479, 8.349, 20.673], [10.454, 3.256, 24.11], [0.648, 10.39, 19.467], [7.796, 8.508, 23.011], [1.111, 8.506, 24.533], [1.086, 3.184, 15.126], [2.73, 6.673, 18.968], [3.372, 7.233, 15.897], [9.278, 9.875, 12.403], [8.994, 5.748, 11.763], [4.281, 2.388, 14.016], [2.628, 2.068, 16.953], [0.216, 6.714, 18.837], [2.325, 2.666, 13.107], [4.804, 1.17, 17.44], [5.963, 3.226, 17.236], [4.797, 6.183, 12.408], [6.548, 8.469, 16.836], [4.921, 0.017, 13.89], [9.825, 10.306, 16.466], [0.592, 4.482, 12.227], [0.912, 4.231, 17.397], [2.472, 0.392, 13.495], [7.709, 6.615, 18.81], [8.187, 4.395, 15.862], [7.045, 8.787, 15.607], [6.655, 3.096, 14.987], [5.028, 5.455, 14.569], [2.783, 5.034, 20.945]]}, "structure_after_r2SCAN": {"cell_angstrom": [10.5, 10.5, 30.0], "elements": "Si O Si O O O O O O Si O O Si O O O Si O O O Si O O O Si O O O O O Si O Si Si Si Si Si Si O O O O O Si Si O O O Si O O Si O Si Si O O Si O Si O O O O Si O O O O O Si O O Hf O O O O O O O O Hf Hf O Hf O O Hf O O O O O O O O O Hf Hf Hf Hf Hf Hf Hf O Hf O O O O O Hf Hf Hf Hf O O O Hf O O O Hf O O O Hf O O O O O Hf Hf O O O O Hf O Hf O O O O B O O O O Th Th O Th O Th Th O O O O O B Th O O", "tags": "00101001100001000111111100000101000011100011011011010110011001000110111021122122111211212121211222121211122111121121221122221122221212211212122111111111111111111111111", "positions_angstrom": [[4.132, 8.754, 6.165], [2.688, 8.373, 5.463], [1.366, 9.672, 13.198], [7.721, 10.191, 6.526], [8.966, 8.551, 12.147], [3.812, 10.216, 6.772], [1.936, 1.716, 6.283], [4.508, 2.314, 10.549], [6.826, 6.95, 12.51], [5.612, 3.394, 6.877], [0.353, 2.418, 8.373], [10.269, 0.332, 6.879], [8.254, 7.881, 8.7], [9.597, 3.291, 10.429], [8.756, 3.938, 8.135], [3.432, 5.638, 8.583], [9.342, 2.672, 8.966], [1.708, 9.054, 11.731], [3.051, 4.432, 11.751], [8.566, 0.442, 11.757], [3.251, 8.986, 11.211], [7.083, 2.394, 10.597], [5.159, 5.8, 17.076], [1.482, 6.135, 10.225], [0.407, 1.832, 6.835], [3.043, 1.366, 8.552], [9.001, 9.326, 8.683], [4.945, 4.82, 6.453], [0.233, 7.231, 5.784], [2.412, 6.596, 12.686], [9.237, 6.753, 6.223], [3.487, 7.817, 10.1], [8.638, 3.799, 6.508], [2.546, 6.866, 9.208], [3.883, 5.871, 7.028], [1.753, 7.31, 6.31], [1.808, 5.5, 11.708], [2.482, 8.583, 15.839], [3.738, 10.38, 10.584], [9.83, 2.774, 6.007], [2.514, 5.866, 6.133], [5.71, 3.415, 8.481], [5.923, 0.893, 15.6], [1.873, 3.404, 16.306], [7.04, 8.724, 6.307], [6.63, 1.527, 13.077], [1.466, 8.754, 14.535], [8.46, 1.379, 8.488], [5.748, 3.272, 10.118], [2.0, 1.799, 11.038], [4.424, 7.41, 7.053], [8.166, 7.175, 11.705], [5.634, 8.903, 5.502], [7.75, 1.852, 11.979], [9.503, 4.225, 11.747], [9.16, 6.843, 7.846], [8.917, 5.226, 5.795], [3.252, 1.38, 10.14], [7.864, 7.364, 10.133], [3.354, 1.25, 6.984], [6.888, 8.104, 7.828], [8.32, 9.088, 15.384], [7.098, 3.296, 6.211], [4.581, 2.198, 6.472], [8.854, 0.055, 7.638], [4.282, 8.614, 12.393], [3.616, 9.757, 15.786], [1.863, 7.658, 7.93], [8.6, 3.167, 12.664], [5.724, 4.646, 10.948], [4.084, 5.743, 15.874], [8.114, 7.74, 5.56], [9.089, 1.376, 24.374], [9.24, 9.986, 20.276], [-0.154, 1.586, 17.504], [6.28, 1.374, 24.424], [9.09, 4.878, 24.371], [8.517, 9.636, 18.347], [1.35, 3.125, 22.612], [3.845, 8.374, 24.375], [5.655, 10.072, 18.678], [10.366, 4.987, 20.604], [1.337, 8.248, 19.13], [10.384, 10.123, 24.0], [8.368, 1.334, 20.699], [4.058, 3.148, 20.349], [3.84, 1.381, 24.37], [7.892, 4.862, 20.821], [7.717, 1.375, 22.901], [3.057, 4.469, 16.045], [3.881, 6.624, 22.415], [10.325, 10.226, 13.153], [9.096, 8.376, 24.374], [8.356, 3.525, 18.461], [3.032, -0.118, 18.689], [3.837, 4.878, 24.375], [6.279, 4.874, 24.425], [3.875, 3.132, 22.415], [6.607, 4.795, 18.005], [5.134, 6.625, 24.0], [6.828, 8.436, 18.654], [2.469, 4.876, 22.899], [9.085, 3.244, 20.355], [9.378, 3.286, 16.73], [4.046, 6.508, 20.279], [6.6, 3.125, 22.611], [10.387, 6.625, 23.996], [2.819, 3.267, 18.848], [5.182, 4.829, 19.72], [5.052, 1.541, 19.898], [0.432, 2.831, 19.751], [9.126, 3.124, 22.417], [1.313, 4.872, 19.238], [1.556, 1.472, 18.847], [7.717, 4.875, 22.9], [4.219, 10.094, 20.243], [9.129, 10.124, 22.416], [1.03, 4.876, 24.422], [6.162, 8.799, 14.448], [9.129, 6.568, 20.222], [1.03, 1.374, 24.428], [6.286, 8.376, 24.426], [6.603, 10.124, 22.608], [5.129, 3.125, 23.998], [7.87, 8.44, 20.648], [5.211, 8.072, 19.991], [6.605, 6.626, 22.614], [5.137, 10.123, 23.999], [1.353, 10.126, 22.612], [3.88, 10.122, 22.417], [8.544, 1.852, 15.666], [9.13, 6.626, 22.414], [2.651, 1.38, 20.776], [2.472, 8.376, 22.9], [2.466, 1.376, 22.901], [2.738, 8.435, 20.695], [1.397, 8.762, 17.066], [1.356, 6.627, 22.606], [10.381, 8.246, 20.558], [10.38, 3.124, 24.001], [0.491, 10.271, 19.293], [7.722, 8.375, 22.902], [1.037, 8.374, 24.423], [0.957, 3.113, 14.994], [2.641, 6.549, 18.875], [3.205, 7.117, 15.775], [9.244, 9.88, 12.335], [8.991, 5.749, 11.755], [4.265, 2.337, 14.052], [2.388, 1.936, 16.854], [0.123, 6.591, 18.734], [2.323, 2.668, 13.066], [4.621, 1.046, 17.356], [5.722, 3.086, 17.137], [4.765, 6.181, 12.373], [6.566, 8.257, 16.725], [4.889, -0.078, 13.829], [9.677, 10.312, 16.419], [0.569, 4.474, 12.221], [0.768, 4.148, 17.304], [2.431, 0.37, 13.435], [7.617, 6.485, 18.721], [7.8, 4.477, 16.175], [6.992, 8.68, 15.508], [6.44, 3.012, 14.944], [4.898, 5.347, 14.495], [2.704, 4.886, 20.836]]}, "run_times": ["melt and quench of 2 cells with the learned potential PET-MAD, 64 runs (167 atoms): 2,367 to 5,486 s each on 4 vCPUs (AMD EPYC, Intel Xeon).", "r²SCAN relaxation, 128 runs (167 atoms): 151 to 1,305 s each on 16 vCPUs (AMD EPYC, Intel Xeon).", "HSE06 single point, 4 runs (167 atoms): 779 to 1,494 s each on 16 vCPUs (AMD EPYC, Intel Xeon)."]}